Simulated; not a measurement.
{"formula": "Tl2GeSe3", "space_group": "P-1", "property": "point defect", "of": {"defect": "N on Se's site", "site": ["Se", "2i", 0.2245, 0.9656, 0.4932]}, "method": {"name": "r²SCAN+rVV10 supercell at one k-point, searched from several starting structures in PBEsol, corrected for its size, and set against HSE06's band edges", "program": "VASP 6.6.1, with our DFT code for the band edges and the permittivity, and pydefect 0.10.1 for the correction", "known_error": "Twenty-four acceptors' levels were 0.26 eV from measured ones on average, and mostly too deep, and localised holes were up to 0.8 eV too deep; formation energies were 0.5 eV off for Schottky and Frenkel pairs, nearly all in halides, and a like calculation of neutral oxygen vacancies was 0.8 eV off."}, "notes": ["N₂ is taken as no richer than at 1000 K and 1 bar, and all else is at 0 K.", "Only the nearest neighbours are listed, so longer bonds may be left out.", "The remaining notes are on the crystal's structure and ground state.", "The gap in r²SCAN+rVV10 is typically 20 to 30% too narrow, by our tests."], "caution": "Some of these results are doubtful; see the notes after them.", "structure": {"cell": {"a": 6.893, "b": 6.885, "c": 8.728, "alpha": 91.09, "beta": 110.97, "gamma": 113.61}, "sites": [["Tl", "2i", 0.1126, 0.4422, 0.3322], ["Tl", "2i", 0.2503, 0.1778, 0.8938], ["Ge", "2i", 0.4318, 0.0483, 0.3126], ["Se", "2i", 0.2245, 0.9656, 0.4932], ["Se", "2i", 0.2357, 0.7755, 0.0794], ["Se", "2i", 0.4842, 0.6025, 0.7353]], "relaxed_in": "r²SCAN+rVV10", "starting_structure": "a calculated one from the Materials Project"}, "values": {"host_band_gap_eV": 1.6, "stable_charges": [0, -1], "further_charges_may_be_stable": true, "transition_levels": [{"charges": "0/-1", "above_valence_band_eV": 0.09, "below_conduction_band_eV": 1.51, "kind": "hole localised at the defect"}], "formation_energy_with_fermi_level_at_valence_band_top_eV": {"0": 3.02, "-1": 3.11}, "formation_energy_with_fermi_level_in_mid_gap_eV": 2.31, "growth_for_these_energies": {"favours_the_defect": "most", "chemical_potentials_from_elements_at_0_K_eV": {"N": -1.03, "Se": -0.46}, "in_equilibrium_with": ["N₂ gas at 1000 K and 1 bar", "solid Tl₂Ge₂Se₅ from the Materials Project", "solid Tl₃GeSe₃ (structure by analogy)"]}, "unpaired_electrons": {"0": 1, "-1": 0}}, "ground_state": {"method": "r²SCAN+rVV10", "program": "our DFT code", "energy_above_hull_meV_per_atom": 0, "magnetic_order": "none"}, "notes_on_the_results": {"notes": ["Charges from +1 to −1 were calculated, in a supercell of 48 atoms whose images lie 11.2 Å apart. There, at one mean-value k-point, away from Γ, VASP relaxed twelve defect structures with PBEsol, and then, with r²SCAN+rVV10, the best at each charge that the defect held. A relaxation stops, often at its first step in the second functional, once it is predicted to gain under 4 meV more in the first or 8 meV in the second, and that gain is counted. One that runs out of steps may have up to 50 meV left. The size correction (after Kumagai and Oba) uses a static permittivity of 15 to 28 by axis. Of three sites it is on the one that is lowest at a charge of −1, by 0.75 and 0.90 eV in PBEsol. Its other charges were started only there, and on another site its levels may differ.", "Aligned by the mean electrostatic potential, HSE06's valence-band top lies 0.14 eV below r²SCAN+rVV10's, and its conduction-band bottom 0.21 eV above r²SCAN+rVV10's, whose gap is 1.25 eV with the supercell's settings. These values leave out spin–orbit coupling, which narrows the ground state's gap by 0.04 eV. Unless it is said below, a deep level stays put while those edges move, so its depth changes by that edge's shift.", "At the level (0/−1) the hole is localised on and around one N (one with 2 Ge neighbours). Its energy is taken from the orbital that it empties, in the distorted cell with that orbital filled, since r²SCAN would spread it out, and moves with the valence-band top from r²SCAN to HSE06. It isn't known whether the defect can turn positive, since no starting structure put a second hole into the first one's distortion.", "At a charge of −1, it has 2 Ge at 1.85 Å, where Se had 2 Ge at 2.41 Å, and lies 0.7 Å off the site. At a charge of 0 the defect has the localised hole. 47% of its orbital is on one N, with 26% on one Se nearby. The N's 2 bonds to Ge, of 1.85 Å, lengthen by 0.01 Å. The angle between those two bonds opens from 99° to 110°. Farther out, one Tl at 3.04 Å moves most, by 0.57 Å outwards.", "These further numbers aren't settled. The distortion that traps the hole costs 0.59 eV, so that its light would peak at 0.92 eV."]}, "run_times": {"this_property": ["Our DFT code, r²SCAN single point (12 atoms, 36 k-points): 15 s on 4 vCPUs (AMD EPYC).", "Our DFT code, r²SCAN single point (12 atoms, 120 k-points): 12 s on 16 vCPUs (AMD EPYC).", "Our DFT code, r²SCAN single point with band energies, 3 runs (12 atoms, 36 k-points): from 11 s (bands at 75 k-points) to 15 s (bands at 106 k-points) on 16 vCPUs (AMD EPYC), summing to 39 s.", "Our DFT code, HSE06 single point with band energies (12 atoms, 48 k-points, bands at 5 k-points): 2.6 min on 32 vCPUs (Intel Xeon).", "Our DFT code, r²SCAN single point with band energies (12 atoms, 60 k-points, bands at 4 k-points): 34 s on 4 vCPUs (Intel Xeon).", "Our DFT code, r²SCAN DFPT Γ-point phonons, permittivity and Born charges with their ground state (12 atoms, 80 k-points, 180-point k-mesh for the density and further k-points of its own for the field's response): 2.4 min on 16 vCPUs (AMD EPYC).", "Our DFT code, r²SCAN DFPT Γ-point phonons with their ground state (12 atoms, 280 k-points): 3.2 min on 16 vCPUs (AMD EPYC).", "pydefect, finite-size charge corrections, 17 runs: 2 to 4 s each on 4 vCPUs, summing to 43 s.", "Its runs, timed or not, include those on the perfect crystal, and any on an element, but not those behind its hull of competing phases."]}}